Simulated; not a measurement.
{"formula": "Cr", "space_group": "Im-3m", "property": "magnetic ground state among collinear orders", "method": {"name": "r²SCAN", "program": "dft", "known_error": "On metals of V to Ni other than oxides and halides in our tests, it told rightly whether a magnet has a net moment or is an antiferromagnet in 82 of 96, made strong magnets' net moments 14% too large on average, and gave moments to 13 of 22 that have no magnetic order. Its competing phases and elements may have used any of our builds. Put on one zero, their energies agreed within 0.13 meV per atom in nine of ten, but about one magnetic run in fifty ended in another state."}, "notes": ["The moments are spins alone, and a site's is that within a sphere whose radius is about 0.4 of its atom's shortest bond.", "Plain r²SCAN's moments in the antiferromagnetic metals that we tested were about right where the measured ones are large, but 1 to 2 μB too high where those are about 2 μB or less. Plain r²SCAN also gives moments, small or large, to many metals that have no magnetic order.", "r²SCAN's large moments on Cr made several metals' volumes over 5% too large in our tests."], "caution": "Some of these results are doubtful; see the notes after them.", "values": {"magnetic_order": "antiferromagnetic", "kind_of_order_is_decided_in_this_method": true, "net_moment_μB_per_formula_unit": 0.0, "site_moments_μB": {"Cr": [2.51, -2.51]}, "list_of_orders": [{"order": "the ground state's order (spins opposed in all of the Cr–Cr pairs at 2.56 Å)", "energy_meV_per_magnetic_atom": -425}, {"order": "no moments", "energy_meV_per_magnetic_atom": 0}]}, "structure": {"cell": {"a": 2.961}, "sites": [["Cr", "2a", 0, 0, 0]], "relaxed_in": "r²SCAN", "starting_structure": "a calculated one from the Open Quantum Materials Database"}, "measured": ["The measured magnetic order is antiferromagnetic, an incommensurate spin-density wave (quoted by Böni et al., arXiv:1103.0161, 2011).", "The measured ordered moment of its Cr atoms is 0.62 μB (quoted by Pathak et al., arXiv:2611.08894, 2026).", "A real order can be non-collinear, or repeat over a longer distance than any of the few arrangements that are calculated.", "An ordered moment that is measured by neutrons includes the orbital part, and in an antiferromagnet is lowered by zero-point fluctuations of the spins, while a calculated one is the spin within a sphere."], "ground_state": {"method": "r²SCAN", "program": "dft", "energy_above_hull_meV_per_atom": 0}, "notes_on_the_results": {"notes": ["By their coarse meshes of k-points, the list's energies can be several meV off.", "The crystal's relaxation began in space group R-3m with 1 atom in the primitive cell, and ended within 0.03 Å of the higher symmetry of space group Im-3m.", "Learned potentials relaxed some other structures of this formula and put them higher, and DFT didn't calculate them, so one may still be lower.", "Spins are opposed in all of the Cr–Cr pairs at 2.56 Å and in none at 2.96 Å. The spins form alternating (100) layers, 1.5 Å apart.", "This is the lowest state found from 15 collinear starts. The list's distances and energies, per Cr, are from rougher runs with fewer k-points, on one structure close to the final one. With the two compared states relaxed and with the full k-points, this state lies 260 meV per Cr below the state without moments."]}}